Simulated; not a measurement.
{"material": "amorphous SiO₂/largely crystalline HfO₂ with an oxide layer of 50% Ce and 50% Zr", "family": "dipole layers between amorphous silica and largely crystalline hafnia", "design": {"dopant": "Ce", "codopant": "Zr", "share": 50}, "added_cations_1e14_per_cm2": {"Ce": 3.63, "Zr": 3.63}, "method": "Learned potentials made this structure. NEP89 quenched the two films, and PET-MAD relaxed them, and then, with every mass set to 25 u, melted the middle of the stack at 5000 K, held it at 3200 K for 4.5 ps, cooled it to 1400 K in 9 ps and then to 100 K, and relaxed it. r²SCAN at 500 eV (PAW, Γ point, dipole correction) then relaxed it for up to 12 steps, towards 0.12 eV/Å. Atoms tagged 0 stayed where the potentials put them, and those tagged 2 moved as one body. The undoped stacks' and crystalline oxides' values were calculated beforehand in the DFT code, with the same PAW files. A threshold shift is the vacuum step of a blank, which is the same stack with a layer of HfO₂, less this stack's.", "check_against_measurements": "This method missed its check: for six elements, differences between mean shifts were 0.32 V off, where 0.25 was allowed and predicting no change gives 0.44. That supports a large change's direction, and not its size. The other quantities are unchecked. No measured shift was compared for Ce. No measured shift was compared for Zr.", "limits": "There is no silicon channel, gate metal or fixed charge, and the layer was put at the interface by hand. The potentials have no explicit long-range electrostatics. PET-MAD's energies favour large dipoles more than r²SCAN's do, so it probably exaggerates differences between layers. The slab's free faces can set its gap. The melt's height is fixed by an assumed volume for each oxide, which the added thickness mostly repeats.", "note": "This is one small glass. Its step scatters from glass to glass by 0.6 to 1.2 V, depending on the layer, so only the mean of many is a prediction. A state's shares are as the DFT code divides it among the atoms, and another division would give other shares.", "zero_of_the_shifts": "The blank only adds HfO₂ to HfO₂, which should shift nothing, yet its vacuum step lies 0.26 ± 0.05 V from that of the stack with no layer, for an unknown cause. So the zero of these shifts is unsure by about that much, and those from the blank were mostly more negative than the measured ones.", "threshold_shift_of_all_cells_V": {"mean": -0.404, "standard_error": 0.06, "cells": 124, "mean_from_the_stack_with_no_layer": -0.144}, "r2SCAN": {"vacuum_step_hafnia_less_silica_eV": -1.196, "slab_gap_eV": 1.356, "highest_filled_state_shares": {"O": 0.9, "Si": 0.02, "Hf": 0.01, "Ce": 0.07, "Zr": 0.01}, "lowest_empty_state_shares": {"O": 0.05, "Si": 0.0, "Hf": 0.0, "Ce": 0.95, "Zr": 0.0}, "threshold_shift_V": -0.481, "largest_force_left_eV_per_angstrom": 0.106, "dopants": {"Ce": {"effective_coordination_number": 4.75, "oxygen_bond_angstrom": 2.202, "share_of_its_oxygens_on_Si": 0.24, "share_of_its_oxygens_on_Hf": 0.53}, "Zr": {"effective_coordination_number": 5.36, "oxygen_bond_angstrom": 2.091, "share_of_its_oxygens_on_Si": 0.3, "share_of_its_oxygens_on_Hf": 0.5}}, "Si_O_Si_bridges": 43, "oxygens_on_one_Si": 10, "O_O_bonds": 0}, "structure_from_the_learned_potentials": {"cell_angstrom": [10.5, 10.5, 29.0], "elements": "O O O O Si O O Si Si Si O O Si O O O O Si Si O O O O O Si Si O Si O O O O O Si Si Si O Si Si Si Si O O O O O O Si O O O O O O O O O O Si Si Si O O Si O O Si O O O Si O O O Hf O O Hf O O O Hf O O Hf O Hf Hf O O O O Hf Hf Hf O O O Hf Hf O O O O O O O Hf Hf Hf Hf O O Hf Hf O O O O Hf O O Hf Hf O Hf O Hf O O O Hf O O O O O O Hf O O O O O Ce O O O O Ce O O O Zr O O O Ce O Zr Zr Ce O O O O O Zr", "tags": "010010111110011101101110100110101000000001110010011010100001000001101110212112121222212221121112211222222211111112221111121121121212121222221211111111111111111111111111", "positions_angstrom": [[6.782, 2.084, 7.339], [8.3, 8.52, 10.652], [2.41, 1.189, 8.136], [6.141, 0.869, 5.099], [9.906, 2.952, 14.413], [6.708, 7.78, 6.368], [8.873, 6.862, 16.095], [8.624, 2.935, 11.396], [10.365, 4.889, 9.627], [5.814, 0.102, 13.493], [2.58, 3.765, 12.34], [4.824, 8.987, 5.22], [7.979, 6.825, 6.786], [7.018, 4.352, 14.053], [4.762, 6.158, 9.662], [9.894, 6.37, 10.179], [10.348, 5.186, 8.021], [1.594, 0.729, 9.519], [8.542, 7.183, 9.72], [9.706, 1.882, 7.742], [2.238, 1.729, 10.636], [2.429, 0.461, 16.377], [7.314, 6.161, 10.062], [5.014, 4.557, 7.536], [6.622, 1.688, 11.068], [10.426, 5.354, 6.406], [1.465, 5.712, 5.954], [2.458, 3.356, 10.789], [1.924, 9.582, 9.326], [2.702, 5.34, 8.231], [1.26, 4.285, 10.164], [10.083, 3.88, 5.849], [9.307, 3.788, 10.212], [9.359, 0.531, 8.576], [7.016, 2.098, 5.726], [4.957, 0.007, 5.827], [5.346, 5.989, 5.278], [6.513, 0.741, 8.196], [1.21, 9.049, 7.859], [5.143, 7.518, 5.887], [9.977, 2.309, 6.195], [5.953, 7.833, 11.496], [8.749, 3.202, 15.562], [0.654, 9.738, 18.028], [9.336, 6.486, 5.91], [7.905, 10.429, 8.214], [10.468, 0.937, 9.814], [2.366, 6.455, 7.104], [0.948, 1.643, 5.86], [5.701, 1.184, 12.286], [6.004, 1.146, 9.674], [7.331, 5.355, 6.975], [0.457, 4.206, 14.546], [8.602, 1.874, 5.386], [3.803, 3.702, 9.893], [1.222, 7.476, 7.65], [6.362, 3.542, 5.326], [3.753, 7.246, 6.75], [2.174, 0.802, 6.54], [5.882, 6.346, 10.813], [5.979, 4.816, 6.256], [10.334, 9.829, 8.135], [5.356, 10.391, 7.425], [4.13, 4.898, 8.852], [1.809, 9.721, 6.512], [9.322, 3.078, 12.854], [5.721, 5.246, 13.598], [3.577, 0.885, 5.72], [8.254, 1.323, 11.059], [5.536, 5.318, 11.995], [7.403, 8.378, 12.059], [8.545, 7.534, 8.105], [7.591, 5.576, 22.074], [9.26, 1.661, 20.165], [2.339, 6.695, 22.371], [2.686, 5.594, 16.151], [7.462, 1.713, 18.162], [9.341, 1.444, 22.372], [7.51, 4.382, 18.078], [7.589, 8.102, 21.882], [9.316, 6.998, 20.16], [4.089, 4.112, 23.471], [4.081, 2.855, 21.888], [5.839, 8.068, 23.834], [2.339, 1.446, 22.372], [4.463, 9.72, 13.691], [5.841, 6.694, 22.366], [4.088, 9.361, 23.469], [2.342, 5.261, 23.901], [4.484, 4.459, 14.371], [4.216, 9.788, 18.032], [0.586, 8.102, 21.885], [7.576, 8.343, 19.84], [2.33, 0.498, 18.461], [4.044, 3.139, 19.798], [5.842, 5.26, 23.894], [0.587, 2.852, 21.89], [5.818, 6.956, 20.21], [5.817, 0.479, 18.743], [5.84, 1.444, 22.371], [9.34, 2.817, 23.842], [2.337, 8.068, 23.84], [5.839, 0.008, 23.897], [2.34, 0.01, 23.898], [4.089, 0.329, 22.079], [7.589, 2.852, 21.887], [5.885, 4.184, 20.042], [5.81, 5.613, 18.564], [7.625, 3.068, 19.746], [0.581, 3.102, 19.712], [4.084, 8.288, 19.688], [2.414, 6.956, 20.124], [1.788, 10.237, 13.813], [0.589, 9.357, 23.47], [7.59, 9.356, 23.468], [9.34, 0.007, 23.899], [4.109, 4.496, 18.312], [4.185, 1.744, 18.307], [5.806, 5.382, 16.537], [9.352, 0.391, 18.392], [9.365, 9.477, 19.833], [7.59, 0.327, 22.08], [2.365, 5.622, 18.252], [4.432, 6.729, 15.692], [9.339, 8.065, 23.837], [0.653, 8.33, 19.685], [0.716, 7.005, 18.186], [7.591, 4.11, 23.467], [5.876, 1.704, 20.294], [9.339, 5.259, 23.896], [2.276, 4.235, 19.912], [0.59, 4.109, 23.474], [9.348, 4.201, 19.893], [5.838, 2.82, 23.839], [5.754, 8.571, 16.112], [0.59, 0.326, 22.079], [0.592, 5.574, 22.081], [2.338, 2.819, 23.844], [9.342, 6.693, 22.368], [4.081, 8.104, 21.885], [2.33, 1.714, 20.182], [4.089, 5.578, 22.08], [5.786, 9.48, 20.102], [2.396, 9.487, 19.862], [2.326, 8.396, 13.352], [5.897, 6.698, 14.275], [5.88, 0.81, 14.989], [9.124, 10.016, 16.398], [4.168, 7.016, 18.06], [6.714, 3.445, 15.9], [0.656, 4.426, 18.022], [0.527, 1.687, 18.247], [1.098, 6.351, 13.095], [0.61, 10.268, 15.504], [7.094, 9.665, 13.018], [3.118, 8.397, 15.584], [7.43, 9.696, 18.214], [9.787, 6.486, 14.129], [0.293, 8.391, 14.634], [2.41, 4.888, 13.999], [4.191, 10.005, 15.79], [9.41, 5.691, 18.183], [10.491, 1.494, 14.75], [7.427, 7.158, 18.185], [6.995, 3.268, 11.286], [8.288, 7.345, 12.936], [3.434, 6.662, 13.767], [7.7, 8.476, 16.504]]}, "structure_after_r2SCAN": {"cell_angstrom": [10.5, 10.5, 29.0], "elements": "O O O O Si O O Si Si Si O O Si O O O O Si Si O O O O O Si Si O Si O O O O O Si Si Si O Si Si Si Si O O O O O O Si O O O O O O O O O O Si Si Si O O Si O O Si O O O Si O O O Hf O O Hf O O O Hf O O Hf O Hf Hf O O O O Hf Hf Hf O O O Hf Hf O O O O O O O Hf Hf Hf Hf O O Hf Hf O O O O Hf O O Hf Hf O Hf O Hf O O O Hf O O O O O O Hf O O O O O Ce O O O O Ce O O O Zr O O O Ce O Zr Zr Ce O O O O O Zr", "tags": "010010111110011101101110100110101000000001110010011010100001000001101110212112121222212221121112211222222211111112221111121121121212121222221211111111111111111111111111", "positions_angstrom": [[6.782, 2.084, 7.339], [8.387, 8.508, 10.619], [2.41, 1.189, 8.136], [6.141, 0.869, 5.099], [9.916, 2.783, 14.235], [6.708, 7.78, 6.368], [8.832, 6.602, 15.74], [8.628, 2.899, 11.249], [10.405, 4.857, 9.603], [5.753, 0.082, 13.311], [2.644, 3.559, 12.274], [4.824, 8.987, 5.22], [7.979, 6.825, 6.786], [7.108, 4.364, 13.83], [4.765, 6.207, 9.575], [9.942, 6.34, 10.19], [10.348, 5.186, 8.021], [1.594, 0.691, 9.499], [8.598, 7.164, 9.698], [9.706, 1.882, 7.742], [2.287, 1.644, 10.601], [2.324, 0.328, 15.988], [7.364, 6.146, 10.004], [5.014, 4.557, 7.536], [6.586, 1.726, 10.974], [10.426, 5.354, 6.406], [1.465, 5.712, 5.954], [2.49, 3.259, 10.722], [1.93, 9.554, 9.311], [2.702, 5.34, 8.231], [1.279, 4.209, 10.139], [10.083, 3.88, 5.849], [9.305, 3.769, 10.09], [9.359, 0.531, 8.576], [7.016, 2.098, 5.726], [4.957, 0.007, 5.827], [5.346, 5.989, 5.278], [6.513, 0.741, 8.196], [1.21, 9.049, 7.859], [5.143, 7.518, 5.887], [9.977, 2.309, 6.195], [5.99, 7.867, 11.348], [8.714, 3.038, 15.323], [0.58, 9.527, 17.566], [9.336, 6.486, 5.91], [7.905, 10.429, 8.214], [10.478, 0.92, 9.815], [2.366, 6.455, 7.104], [0.948, 1.643, 5.86], [5.685, 1.267, 12.214], [5.92, 1.151, 9.633], [7.331, 5.355, 6.975], [0.481, 4.011, 14.423], [8.602, 1.874, 5.386], [3.828, 3.677, 9.857], [1.222, 7.476, 7.65], [6.362, 3.542, 5.326], [3.753, 7.246, 6.75], [2.174, 0.802, 6.54], [5.915, 6.376, 10.694], [5.979, 4.816, 6.256], [10.334, 9.829, 8.135], [5.356, 10.391, 7.425], [4.13, 4.898, 8.852], [1.809, 9.721, 6.512], [9.359, 3.028, 12.679], [5.764, 5.193, 13.407], [3.577, 0.885, 5.72], [8.21, 1.308, 10.891], [5.555, 5.31, 11.82], [7.418, 8.397, 11.97], [8.545, 7.534, 8.105], [7.522, 5.351, 21.64], [9.175, 1.431, 19.733], [2.27, 6.47, 21.936], [2.665, 5.447, 15.856], [7.394, 1.511, 17.723], [9.272, 1.219, 21.938], [7.419, 4.179, 17.709], [7.52, 7.877, 21.448], [9.242, 6.781, 19.719], [4.02, 3.886, 23.036], [4.012, 2.63, 21.453], [5.77, 7.843, 23.399], [2.27, 1.221, 21.938], [4.422, 9.67, 13.39], [5.772, 6.469, 21.931], [4.019, 9.136, 23.034], [2.273, 5.036, 23.466], [4.569, 4.319, 14.128], [4.072, 9.602, 17.672], [0.517, 7.877, 21.45], [7.506, 8.144, 19.407], [2.233, 0.292, 18.065], [3.99, 2.912, 19.37], [5.773, 5.035, 23.46], [0.518, 2.627, 21.455], [5.758, 6.769, 19.805], [5.752, 0.267, 18.287], [5.771, 1.219, 21.936], [9.271, 2.592, 23.408], [2.268, 7.843, 23.406], [5.77, -0.217, 23.463], [2.271, -0.215, 23.464], [4.02, 0.104, 21.644], [7.52, 2.627, 21.452], [5.822, 3.966, 19.666], [5.743, 5.42, 18.223], [7.56, 2.841, 19.335], [0.51, 2.892, 19.294], [3.998, 8.119, 19.294], [2.348, 6.739, 19.711], [1.678, 10.028, 13.432], [0.52, 9.132, 23.035], [7.521, 9.131, 23.033], [9.271, -0.218, 23.464], [4.057, 4.311, 17.931], [4.135, 1.554, 17.846], [5.773, 5.267, 16.206], [9.264, 0.179, 17.956], [9.301, 9.268, 19.394], [7.521, 0.102, 21.646], [2.291, 5.419, 17.934], [4.376, 6.666, 15.434], [9.27, 7.84, 23.402], [0.564, 8.118, 19.259], [0.65, 6.799, 17.771], [7.522, 3.885, 23.033], [5.809, 1.473, 19.846], [9.269, 5.034, 23.462], [2.22, 4.011, 19.532], [0.521, 3.884, 23.039], [9.276, 3.976, 19.477], [5.769, 2.594, 23.404], [5.64, 8.485, 15.828], [0.521, 0.1, 21.645], [0.522, 5.349, 21.646], [2.269, 2.594, 23.41], [9.272, 6.468, 21.933], [4.012, 7.879, 21.45], [2.272, 1.501, 19.75], [4.019, 5.353, 21.645], [5.717, 9.283, 19.657], [2.278, 9.276, 19.466], [2.273, 8.188, 13.005], [5.892, 6.658, 14.075], [5.767, 0.738, 14.826], [9.036, 9.741, 15.959], [4.115, 6.846, 17.688], [6.646, 3.318, 15.605], [0.609, 4.222, 17.647], [0.433, 1.476, 17.835], [1.1, 6.063, 12.835], [0.54, 10.007, 15.154], [7.084, 9.717, 12.865], [3.017, 8.284, 15.23], [7.375, 9.488, 17.784], [9.778, 6.218, 13.818], [0.308, 8.102, 14.331], [2.43, 4.727, 13.849], [4.077, 9.911, 15.466], [9.336, 5.477, 17.77], [10.42, 1.288, 14.476], [7.361, 6.958, 17.767], [7.012, 3.286, 11.181], [8.226, 7.385, 12.923], [3.443, 6.492, 13.501], [7.608, 8.234, 16.054]]}, "run_times": ["melt and quench of 2 cells with the learned potential PET-MAD, 64 runs (168 atoms): 3,961 to 6,236 s each on 4 vCPUs (AMD EPYC, Intel Xeon).", "r²SCAN relaxation, 126 runs (168 atoms): 419 to 7,261 s each on 16 vCPUs (AMD EPYC, Intel Xeon).", "HSE06 single point, 4 runs (168 atoms): 572 to 2,660 s each on 16 vCPUs (AMD EPYC, Intel Xeon).", "r²SCAN relaxation, with no result as it passed its time limit: 21,604 s on 16 vCPUs (AMD EPYC)."]}